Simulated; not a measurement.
{"title": "A matched pair for the selective deposition of Ru: Ru(dmbd)(CO)₃, with no inhibitor, on Ru(0001) and on Al₂O₃", "precursor": "Ru(dmbd)(CO)₃ [tricarbonyl(2,3-dimethylbutadiene)ruthenium]", "co-reactant": "H₂ [hydrogen]", "series": ["Selective deposition: each precursor, with no inhibitor, on two surfaces. The first is bare Ru(0001), and the second is amorphous Al₂O₃ with 7.2 OH per nm²", "Selective deposition: Ru(dmbd)(CO)₃ [tricarbonyl(2,3-dimethylbutadiene)ruthenium], with no inhibitor, on two surfaces. The first is bare Ru(0001), and the second is each member in turn"], "method": "Plane-wave PAW DFT, on periodic slabs. Learned potentials quenched any glass and proposed the poses and paths, and r²SCAN+rVV10 refined the lowest, so it gives the structures, bond lengths and charges. The other functionals' energies are single points on those structures, with hybrids only where the slab has a gap. A lower pose or path may exist, and only a few sorts of first reaction were searched.", "known_errors": "Such calculations failed our test of whether they predict a measured selectivity. A kinetic rule, which we fixed beforehand, turned their energies into a call of growth on one surface, on the other, or with no selectivity. It was right for 22 of 50 published cases (44%), where always saying “no selectivity” is right for 25. Of the 25 selective cases it got 6 and had 3 backwards, and it called 9 of the other 25 selective. Where all the functionals agreed it was right for 19 of 38. On 24 further cases it got 11, as does that same guess. This tests the slabs, the energies and that rule together, and says nothing of any one energy's accuracy. The simpler comparisons of rates that are given here weren't tested themselves, and neither they nor the methods' agreement should be read as a forecast of whether or where a film grows. Each surface is one small, ideal patch, which is taken to stay as it is. A rate is that of the most reactive site that was found, however scarce, so a face with few such sites can seem as reactive as one with many. Steps, grain boundaries, dirt, later reactions, the precursor's decomposition in the gas and the growth of nuclei are left out, so a ratio of first steps' rates isn't a film's selectivity. This method's transition states missed our check against measurements: r²SCAN+rVV10 put 18 of 19, mostly of small molecules on silicon and metals, lower against the gas than experiments do, and was off by 0.38 eV on average (76% of their mean size, or 3.7 decades in a rate at 250 °C), and rev-vdW-DF2 by 0.30 eV (59%). A second check judged r²SCAN+rVV10's mean errors by pass marks that we fixed beforehand. Its measurements are mostly of small molecules, and its desorptions mostly of weakly bound ones, near 200 K. The 55 free-energy barriers to desorption from metals were 22% off, mostly too high, which passes, but is no better than guessing one value for all (rev-vdW-DF2 was 30% off, mostly too low, and misses). Without Au and Ag r²SCAN+rVV10's error is 32%, which would miss. The 31 on bare oxides and graphite were 18% off, which passes (rev-vdW-DF2 was 29% off, and misses). The 20 prefactors of desorption were 1.5 decades off, mostly too high, which only just passes, but is no better than guessing one value for all. The 16 free-energy barriers to a first reaction on metals were 26% off, mostly too low, which misses (rev-vdW-DF2 was 26% off, mostly too low, and misses). The 14 free-energy barriers to a layer's decomposition on metals were 51% off, mostly too high, which misses, and is no better than guessing one value for all (rev-vdW-DF2 was 50% off, and misses). The worst was four times too high, in a perfect layer that left its fragments no free site, and 3 more layers gave no value. The 10 chances that a precursor reacts at a collision were 4.2 decades off, too high in 8, which misses, and is no better than guessing one value for all (rev-vdW-DF2 was 4.0 decades off, too high in 8, and misses). About half of those references are our estimates from the dose that saturates a face, whereas the calculation is for its best site. The 12 chances that H₂ or CH₄ reacts at a collision with a metal were 1.6 decades off, too high in 12, which passes (rev-vdW-DF2 was 1.0 decades off, too high in 10, and passes). The 43 full layers' densities were 27% off, which misses. On metals the outcome was right for 42 of 43 molecules that react on heating, and 18 of 27 that leave whole, which misses. Another 5 of its slowest cases hadn't ended. No rate was checked for a precursor of Mo, Ru or Hf, on a native oxide, or for any precursor on a layer. The Al₂O₃ slab isn't in its lowest form. The values here count from the slab as it was prepared, unless they say otherwise.", "definitions": "Energies are electronic ones, in eV, with no zero-point term. A binding energy, a top and a reaction energy count from the surface and the molecule apart, and are negative where they lie lower. A reaction's top is its highest saddle, or what stands in for one, and its products may lie higher still. Its barrier is that top above the whole molecule's bound state, as it's given. No barrier was searched between that state and the gas or a path's start, so the desorption barrier is taken as the binding's size. A reaction's values are those of the site where its path was followed, and its product may lie lower at another. A table of the fastest reaction's rates takes each method's own fastest at each temperature. A star marks what is bound to the surface, and ·H a molecule or ligand that has taken up a hydrogen.", "rates": {"about": "Rates are by transition-state theory, from each named method's energies on r²SCAN+rVV10's structures, with a value for each temperature. The spread is the range of the methods' logarithms. rev-vdW-DF2 and optB88-vdW are close kin, so their agreement shows little. Gases are ideal, with their translation, rigid rotation, symmetry number and spin. Calculated vibrations are r²SCAN+rVV10's harmonic ones, of the whole molecule and of the surface's light atoms that it engages. A small imaginary one counts as real, and any under 50 cm⁻¹ is raised to that. Estimated vibrations come from a rule of ours, which turns a gas's rigid motions into soft vibrations and is fitted to calculated ones, so their prefactors are only typical ones. On 919 calculated states, most of them outside that fit, it misses the free energy's thermal part by 12% on average (about 13-fold in a rate at 280 °C), and by far more with bulky ligands, so it's shifted to match a like calculated state where there is one. Every site is taken to cover 0.2 nm², to match the calculated one, to ignore its neighbours and to trap each molecule that strikes it while it's empty. Desorption follows from that by detailed balance. “At once” marks a constant over kT/h, about 10¹³ s⁻¹, where this theory fails and no spread is given. A reaction's rate is how fast an unreacted site is converted for good, if that were its only reaction. A product can fall back until its by-product leaves, or until a further step uses it up, which is assumed to take a second. Only the time that a site spends unreacted is counted, so a rate can exceed that step's. A reaction with no barrier, whose product lies below the bound molecule, is taken straight from the gas, with no wait as that molecule, so its rate is an upper limit. An H atom that splits off an arriving molecule on a metal is assumed not to return. The rate includes the wait for a molecule, so it can't exceed the collisions, and methods that all reach that limit may still differ on the barrier. Tunnelling, other conformers and a weakly bound molecule's free gliding are left out, so the spread isn't the whole error. These are single steps on an ideal face, and not rates of growth.", "celsius": [150, 250, 350], "pressures_Pa": {"precursor": 10, "co-reactant": 100}}, "surfaces": {"Ru(0001)": {"is": "bare Ru(0001)", "work_function_eV": {"r²SCAN+rVV10": 5.15}}, "Al₂O₃": {"is": "amorphous Al₂O₃ with 7.2 OH per nm²", "note": "This is one patch of 1.1 nm² of one glass, whose sites differ from each other and from other patches'.", "slab's_band_edges_from_the_vacuum_eV": {"r²SCAN+rVV10": {"highest_filled": -6.72, "lowest_empty": -2.14}, "HSE06-D3(BJ)": {"highest_filled": -7.6, "lowest_empty": -1.92}}}}, "precursor_on_the_clean_surfaces": {"Ru(0001)": {"cell": "1.01 nm², 64 atoms before the gas, 3×3 k-points and 540 eV", "whole_molecule": {"held_by": "9 bonds between its C and the face's Ru, 3 bonds between its O and the face's Ru and 3 bonds between its Ru and the face's Ru", "shortest_distances_Å": {"its C to the face's Ru": 2.13, "its O to the face's Ru": 2.13, "its Ru to the face's Ru": 2.76}, "its_most_stretched_bond": "C–O, by 9%", "bader_charge_of_the_bound_molecule_e": -1.48, "binding_energy_eV": {"r²SCAN+rVV10": -4.14, "rev-vdW-DF2": -3.49, "optB88-vdW": -3.22, "spread": "0.92 eV (22%)"}, "vibrations": "calculated", "desorption": {"log10_prefactor_per_second_at_250_C": 20.8, "log10_rate_constant_per_second": {"r²SCAN+rVV10": [-28.4, -19.0, -12.6], "rev-vdW-DF2": [-20.7, -12.7, -7.4], "optB88-vdW": [-17.4, -10.1, -5.1], "spread": [11.0, 8.9, 7.5]}}}, "fastest_reaction_by_r²SCAN+rVV10_at_250_C": {"equation": "Ru(dmbd)(CO)₃ → Ru(dmbd)(CO)₂* + CO*", "doubts": ["Some of these results are doubtful; see the notes after them."], "sort": "scission of its Ru–CO bond", "bader_charge_of_the_gas's_atoms_at_its_end_e": -1.04, "vibrations": "calculated", "notes_on_the_results": {"doubts": ["No barrier was found on the path to its product, so its rate is an upper limit.", "Its reaction energy is that of a lower form of the product, to which no way was calculated."]}}, "log10_rate_of_the_fastest_reaction_per_site_per_second": {"r²SCAN+rVV10": [4.2, 4.1, 4.1], "rev-vdW-DF2": [4.2, 4.1, 4.1], "optB88-vdW": [4.2, 4.1, 4.1], "spread": [0.0, 0.0, 0.0]}, "other_reactions": [{"equation": "Ru(dmbd)(CO)₃ → C₉H₉O₃Ru* + H*, by C–H scission", "doubts": ["Some of these results are doubtful; see the notes after them."], "r²SCAN+rVV10": {"top_eV": -3.85}, "notes_on_the_results": {"doubts": ["In its product's settled form a further bond (Ru–C) is 43% longer than in the gas, and so has all but parted.", "Its reaction energy is that of a lower form of the product, to which no way was calculated."]}}]}, "Al₂O₃": {"cell": "1.11 nm², 111 atoms before the gas, 1×1 k-points and 540 eV", "doubts": ["Some of these results are doubtful; see the notes after them."], "whole_molecule": {"held_by": "no bond or hydrogen bond, going by distances", "shortest_distances_Å": {"its O to the face's Al": 2.49}, "bader_charge_of_the_bound_molecule_e": 0.01, "binding_energy_eV": {"r²SCAN+rVV10": -0.98, "rev-vdW-DF2": -0.85, "optB88-vdW": -1.13, "HSE06-D3(BJ)": -1.04, "ωB97M-V": -1.01, "spread": "0.28 eV (29%)"}, "vibrations": "calculated", "desorption": {"log10_prefactor_per_second_at_250_C": 18.2, "log10_rate_constant_per_second": {"r²SCAN+rVV10": [7.9, 9.9, 11.2], "rev-vdW-DF2": [9.4, 11.1, 12.2], "optB88-vdW": [6.0, 8.4, 9.9], "HSE06-D3(BJ)": [7.1, 9.2, 10.6], "ωB97M-V": [7.5, 9.6, 10.9], "spread": [3.4, 2.7, 2.3]}}}, "fastest_reaction_by_r²SCAN+rVV10_at_250_C": {"equation": "Ru(dmbd)(CO)₃ → Ru(dmbd)(CO)₂* + CO", "sort": "loss of its CO to the gas", "lengths_at_its_top_Å": {"Ru–C, parting": 2.76, "Ru–O, forming": 2.77}, "barrier_eV": {"r²SCAN+rVV10": 1.55, "rev-vdW-DF2": 1.63, "optB88-vdW": 1.52, "HSE06-D3(BJ)": 1.63, "ωB97M-V": 1.46, "spread": "0.17 eV (11%)"}, "top_eV": {"r²SCAN+rVV10": 0.58, "rev-vdW-DF2": 0.78, "optB88-vdW": 0.39, "HSE06-D3(BJ)": 0.59, "ωB97M-V": 0.45, "spread": "0.39 eV (67%)"}, "reaction_energy_with_the_by_product_in_the_gas_eV": {"r²SCAN+rVV10": 0.26, "rev-vdW-DF2": 0.44, "optB88-vdW": 0.14, "HSE06-D3(BJ)": 0.23, "ωB97M-V": 0.05, "spread": "0.39 eV (150%)"}, "desorption_barrier_of_the_by_product_eV": {"r²SCAN+rVV10": 0.19, "rev-vdW-DF2": 0.14, "optB88-vdW": 0.23, "HSE06-D3(BJ)": 0.19, "ωB97M-V": 0.22, "spread": "0.09 eV (47%)"}, "vibrations": "calculated", "log10_prefactor_per_second_at_250_C": 12.7}, "log10_rate_of_the_fastest_reaction_per_site_per_second": {"r²SCAN+rVV10": [-9.2, -7.8, -6.8], "rev-vdW-DF2": [-11.6, -9.7, -8.4], "optB88-vdW": [-7.0, -6.0, -5.2], "HSE06-D3(BJ)": [-9.4, -7.9, -6.9], "ωB97M-V": [-7.7, -6.6, -5.7], "spread": [4.6, 3.7, 3.2]}, "other_reactions": [{"equation": "O–H* + Ru(dmbd)(CO)₃ → O–Ru(CO)₃(dmbd·H)*", "doubts": ["Some of these results are doubtful; see the notes after them."], "r²SCAN+rVV10": {"top_eV": 0.25}, "notes_on_the_results": {"doubts": ["At 250 °C its product mostly falls back.", "Another proposed path, which might be lower, came to nothing in DFT.", "A path with a saddle 0.27 eV lower was passed over, for its poorer product or its other stages."]}}], "notes_on_the_results": {"doubts": ["D3's coefficients for Ru switch near these structures, by a step of about 0.09 eV for each such atom, so HSE06-D3(BJ)'s values are less sure."]}}}, "co_reactant_on_the_clean_surface": {"Ru(0001)": {"cell": "1.01 nm², 64 atoms before the gas, 3×3 k-points and 510 eV", "doubts": ["Some of these results are doubtful; see the notes after them."], "whole_molecule": {"held_by": "2 bonds between its H and the face's Ru", "shortest_distances_Å": {"its H to the face's Ru": 1.7}, "its_most_stretched_bond": "H–H, by 28%", "bader_charge_of_the_bound_molecule_e": -0.07, "binding_energy_eV": {"r²SCAN+rVV10": -0.68, "rev-vdW-DF2": -0.51, "optB88-vdW": -0.43, "spread": "0.25 eV (37%)"}, "vibrations": "calculated", "desorption": {"log10_prefactor_per_second_at_250_C": 14.7, "log10_rate_constant_per_second": {"r²SCAN+rVV10": [7.1, 8.5, 9.5], "rev-vdW-DF2": [9.1, 10.2, 10.9], "optB88-vdW": [10.1, 11.0, 11.6], "spread": [3.0, 2.5, 2.1]}}}, "fastest_reaction_by_r²SCAN+rVV10_at_250_C": {"equation": "H₂ → H* + H*", "doubts": ["Some of these results are doubtful; see the notes after them."], "sort": "scission of its H–H bond", "lengths_at_its_top_Å": {"H–H, parting": 1.17}, "bader_charge_of_the_gas's_atoms_at_its_end_e": -0.56, "barrier_eV": {"r²SCAN+rVV10": 0.02, "rev-vdW-DF2": 0.03, "optB88-vdW": 0.04, "spread": "0.02 eV"}, "top_eV": {"r²SCAN+rVV10": -0.66, "rev-vdW-DF2": -0.48, "optB88-vdW": -0.38, "spread": "0.28 eV (42%)"}, "reaction_energy_eV": {"r²SCAN+rVV10": -1.38, "rev-vdW-DF2": -1.17, "optB88-vdW": -1.04, "spread": "0.34 eV (25%)"}, "vibrations": "calculated", "notes_on_the_results": {"doubts": ["By r²SCAN+rVV10 at 250 °C its H could return within a second, so its rate holds only if that H is carried off."]}}, "log10_rate_of_the_fastest_reaction_per_site_per_second": {"r²SCAN+rVV10": [6.3, 6.2, 6.2], "rev-vdW-DF2": [6.3, 6.2, 6.2], "optB88-vdW": [6.3, 6.2, 6.2], "spread": [0.0, 0.0, 0.0]}, "notes_on_the_results": {"doubts": ["The bound molecule has a bond far longer than in the gas (H–H, by 28%), so it's only loosely called whole."]}}}, "co_reactant_on_what_the_precursor_leaves_at_250_C": {"Al₂O₃": {"the_fragment": "It's the product of Ru(dmbd)(CO)₃ → Ru(dmbd)(CO)₂* + CO. The fragment is taken as given. By r²SCAN+rVV10 at 250 °C and 10 Pa it forms at 10^-7.8 s⁻¹ for each site. An atom that is called the face's may be the fragment's.", "cell": "1.11 nm², 132 atoms before the gas, 1×1 k-points and 540 eV", "whole_molecule": {"held_by": "no bond or hydrogen bond, going by distances", "shortest_distances_Å": {"its H to the face's H": 2.42}, "bader_charge_of_the_bound_molecule_e": 0.0, "binding_energy_eV": {"r²SCAN+rVV10": -0.1, "rev-vdW-DF2": -0.11, "optB88-vdW": -0.14, "HSE06-D3(BJ)": -0.13, "ωB97M-V": -0.12, "spread": "0.04 eV (40%)"}, "vibrations": "calculated", "desorption": {"log10_prefactor_per_second_at_250_C": 12.5, "log10_rate_constant_per_second": {"r²SCAN+rVV10": [12.4, 12.4, 12.4], "rev-vdW-DF2": [12.3, 12.4, 12.4], "optB88-vdW": [11.9, 12.1, 12.1], "HSE06-D3(BJ)": [12.1, 12.2, 12.2], "ωB97M-V": [12.2, 12.3, 12.3], "spread": [0.5, 0.3, 0.3]}}}, "fastest_reaction_by_r²SCAN+rVV10_at_250_C": {"equation": "Ru(dmbd)(CO)₂* + H₂ → Ru(dmbd)(CO)₂(H₂), which leaves the face", "sort": "displacement of the whole fragment from the face", "lengths_at_its_top_Å": {"Ru–O, parting": 2.99, "Ru–H, forming": 2.52}, "barrier_eV": {"r²SCAN+rVV10": 0.75, "rev-vdW-DF2": 0.74, "optB88-vdW": 0.74, "HSE06-D3(BJ)": 0.75, "ωB97M-V": 0.73, "spread": "0.02 eV (3%)"}, "top_eV": {"r²SCAN+rVV10": 0.65, "rev-vdW-DF2": 0.64, "optB88-vdW": 0.6, "HSE06-D3(BJ)": 0.62, "ωB97M-V": 0.61, "spread": "0.05 eV (8%)"}, "reaction_energy_with_the_by_product_in_the_gas_eV": {"r²SCAN+rVV10": 0.96, "rev-vdW-DF2": 0.79, "optB88-vdW": 1.11, "HSE06-D3(BJ)": 0.85, "ωB97M-V": 0.82, "spread": "0.32 eV (33%)"}, "desorption_barrier_of_the_by_product_eV": {"r²SCAN+rVV10": 0.8, "rev-vdW-DF2": 0.62, "optB88-vdW": 0.9, "HSE06-D3(BJ)": 0.82, "ωB97M-V": 0.8, "spread": "0.28 eV (35%)"}, "vibrations": "calculated", "log10_prefactor_per_second_at_250_C": 11.9}, "log10_rate_of_the_fastest_reaction_per_site_per_second": {"r²SCAN+rVV10": [-3.2, -1.6, -0.5], "rev-vdW-DF2": [-3.1, -1.5, -0.4], "optB88-vdW": [-3.2, -1.3, -0.1], "HSE06-D3(BJ)": [-2.9, -1.3, -0.2], "ωB97M-V": [-2.7, -1.2, -0.2], "spread": [0.5, 0.4, 0.4]}, "other_reactions": [{"equation": "Ru(dmbd)(CO)₂* + H₂ → RuH(CO)₂(dmbd·H)*", "no_result": "DFT followed it, but its top, its product or its rate was unsound, so its values are left out. As calculated it wasn't clearly faster than those that are given, though it might be."}, {"equation": "Ru(dmbd)(CO)₂* + H₂ → Ru(dmbd)(CO)(H₂)* + CO, with the co-reactant's H–H bond parted", "r²SCAN+rVV10": {"top_eV": 1.63, "reaction_energy_with_the_by_product_in_the_gas_eV": 1.41}}]}}, "comparison": {"about": "These are calculated steps on ideal slabs, and no forecast of whether or where a film grows, even where the methods agree. A rule that we built on such steps called 22 of 50 published cases of selective deposition rightly (44%), where always saying “no selectivity” gets 25. What follows comes from the same states as the rates above. The precursor's uptake is how often an empty site gains it for at least a second. Where the bound molecule stays that long, every collision is assumed to count, less any that a calculated saddle before that state turns back. Otherwise it's the collisions times the chance of its likeliest reaction that leaves its central atom there. It has a range where a product can fall back or carry that atom off, or where the whole molecule, if it ignored its neighbours, would fill most sites but leaves within a second, as the further step that uses that state up takes a second or no time. Where r²SCAN+rVV10 has a by-product leave within that second, its calculated exit is the further step, and gives no range.", "log10_of_the_precursor's_uptake_on_Ru(0001)_over_that_on_Al₂O₃": {"r²SCAN+rVV10": ["9.6 to 13.4", "8.8 to 11.9", "8.3 to 10.9"], "rev-vdW-DF2": ["11.4 to 15.8", "10.3 to 13.8", "9.5 to 12.5"], "optB88-vdW": ["7.8 to 11.2", "7.4 to 10.1", "7.1 to 9.3"], "spread": [4.6, 3.7, 3.2]}, "at_250_C": "By r²SCAN+rVV10, on Ru(0001) the precursor binds by 4.1 eV and stays, and is assumed to be taken up at every collision, which is an upper limit, as any barrier on its way in is left out. On Al₂O₃ the precursor is taken up by reacting (Ru(dmbd)(CO)₃ → Ru(dmbd)(CO)₂* + CO), at about 10^-8 s⁻¹, or at about 10^-5 s⁻¹ if the product of another path (O–H* + Ru(dmbd)(CO)₃ → O–Ru(CO)₃(dmbd·H)*), which can fall back, is used up at once. Its calculated uptake is at least tenfold faster on Ru(0001) by all 3 methods."}}